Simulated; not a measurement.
{"formula": "Sr2SiO4", "space_group": "P2_1/m", "property": "effective masses", "method": {"name": "r²SCAN without spin–orbit coupling or phonons, as the bare bands' conductivity masses, averaged over each edge's carriers at 300 K", "program": "The DFT code and BoltzTraP2 26.3.1", "known_error": "We have no test on bands as narrow as its holes', whose masses depend strongly on the functional, and whose real carriers often hop as small polarons, while in our tests the electrons' masses of 12 semiconductors were 8% off HSE06's."}, "notes": ["A carrier's mass is the harmonic mean over directions.", "The distance to the next band is the least at one k-point, among the states within 0.1 eV of the edge.", "Values are capped at 50 mₑ. A heavier mass is only rough, and the interpolation's noise can make it far too light.", "Coordinates of k are in the reciprocal axes of the conventional cell.", "The remaining notes are on the crystal's structure and ground state.", "The gap in r²SCAN is typically 20 to 30% too narrow, by our tests."], "caution": "Some of these results are doubtful; see the notes after them.", "structure": {"cell": {"a": 5.542, "b": 5.695, "c": 6.951, "beta": 109.13}, "sites": [["Sr", "2e", 0.1879, 0.25, 0.027], ["Sr", "2e", 0.2982, 0.25, 0.5721], ["Si", "2e", 0.7625, 0.25, 0.2073], ["O", "2e", 0.5642, 0.25, 0.3374], ["O", "2e", 0.6141, 0.25, 0.9604], ["O", "4f", 0.0461, 0.5232, 0.7361]], "relaxed_in": "r²SCAN", "starting_structure": "a calculated one from the Alexandria database"}, "values": {"electron_mass_mₑ": 0.48, "electron_masses_by_direction_mₑ": {"along b": 0.42, "at 4° from the normal to the bc plane": 0.49, "at 4° from c": 0.53}, "electron_density_of_states_mass_mₑ": 0.47, "effective_density_of_conduction_states_at_300_K_per_cm3": 8.1e+18, "conduction_bottom_at": "Γ", "distance_to_the_next_conduction_band_eV": 1.35, "hole_mass_mₑ": 4.5, "hole_masses_by_direction_mₑ": {"at 2° from [101]": 2.6, "along b": 3.7, "at 15° from [10−1]": "over 50"}, "hole_density_of_states_mass_mₑ": 6.7, "effective_density_of_valence_states_at_300_K_per_cm3": 4.3e+20, "valence_top_at": "near k = (0.38, 0, −0.4)", "distance_to_the_next_valence_band_eV": 0.24}, "ground_state": {"method": "r²SCAN", "program": "dft", "energy_above_hull_meV_per_atom": 72, "magnetic_order": "none"}, "notes_on_the_results": {"notes": ["Holes, whose edge lies at a point near k = (0.38, 0, −0.4): 2.62 mₑ at 2° from [101], 3.74 along b and 56 at 15° from [10−1], with a harmonic mean of 4.50. Their density-of-states mass, with all bands and valleys, is 6.66 mₑ. At the edge's own wavevector, the next band lies 0.38 eV lower. Among the states within 0.1 eV of the edge, that vertical distance falls to about 0.24 eV.", "HSE06 puts the valence top at zone-boundary point k = (0.5, 0, −0.5), so the holes' masses may differ from these.", "The remaining notes are on the crystal's structure and ground state.", "The crystal lies 72 meV per atom above another structure of this formula, one from the Materials Project in space group P2_1/c."]}, "run_times": {"this_property": ["r²SCAN single point with band energies, 5 runs (14 atoms, 48 k-points): from 9 s (bands at 77 k-points) to 25 s (bands at 320 k-points) on 16 vCPUs, summing to 88 s.", "r²SCAN single point with band energies (14 atoms, 48 k-points, bands at 26 k-points): 11 s on 4 vCPUs (AMD EPYC).", "BoltzTraP2, band interpolation and Boltzmann transport (14 atoms, 6 bands, 566 irreducible k-points): 31 s on 4 vCPUs (AMD EPYC).", "Together these used 26 vCPU-minutes."]}}